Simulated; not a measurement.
{"fragment": "Al(N(CH3)2)Br2", "formula": "AlC2H6NBr2", "face": "γ-TiAl(110)", "about": "Part of a network of reactions for the thermal atomic layer deposition of TiAl on itself. The slab was cut from the crystal at rev-vdW-DF2's lattice (a = 2.808, c = 4.064 Å), and is 8.4 Å thick, with its lowest 57% of atoms held and Al outermost. Its indices are those of the usual four-atom cell, whose a is √2 times that one. In rev-vdW-DF2 it had the lowest surface energy, by only 1 to 3%, of 8 endings of 5 low-index faces that aren't polar, each in its smallest cell, at chemical potentials midway between those of the film's equilibria with its two neighbouring solids. In rev-vdW-DF2's tests of this slab with Cl, CO and an adatom, a finer k-mesh than the energies' moved an energy of adsorption by up to 0.02 eV (1.3%), a wider cell (where the site was the same) by 0.02 eV (1.4%), and more held layers by 0.09 eV (6.0%), where the percentages are of those energies' mean size. The film is taken to be this form of the crystal, though it may grow in another, or be amorphous. The clean slab has no moment in rev-vdW-DF2, but r²SCAN+rVV10 has a magnetic state that is 5 meV an atom lower, which isn't used.", "method": "Plane-wave PAW DFT. rev-vdW-DF2 made the structures and vibrations, from starts that learned potentials proposed, and r²SCAN+rVV10, optB88-vdW and RPBE are single points on those structures. optB88-vdW is close kin to rev-vdW-DF2, so their agreement shows little, and RPBE has no dispersion, so it binds large fragments too weakly. A star marks what is adsorbed. Each fragment is alone in its cell on a clean face, where a film that grows is crowded and rough. Energies are electronic, with no zero-point energy unless they say so. The slab is Al48Ti36, with its lowest 48 atoms held, in a cell of 1.37 nm² by 27.5 Å, with a dipole correction. Its k-mesh is 2×2 shifted for structures and 3×3 for energies, which are extrapolated from a Gaussian smearing of 0.2 eV. Each energy had a search for lower electronic states. rev-vdW-DF2's also tested for a magnet, and the other methods have spin only where it found one. Free molecules and solids were relaxed in rev-vdW-DF2 too, in cells and meshes of their own, and each method has one cutoff for them and the slab. Atoms count as bonded within 1.22 times the sum of their covalent radii plus 0.1 Å, and hollows of different stacking aren't told apart. Wavenumbers are with the slab held still, so by the reduced mass the stretch of a bond to one of its atoms is too low, by up to about half where that atom is much the lighter.", "search": "The learned potential PET-MAD relaxed 112 starts, which were made by docking it at random sites. It then tried 96 changes to the lowest. Another learned potential relaxed 144 more starts. DFT relaxed 5 of the proposed structures.", "known_errors": ["Against 9 binding energies of H, O and small molecules on Ru, Rh and Ir, derived from measurements, the mean absolute error was 0.33 eV (29% of the mean size) in rev-vdW-DF2, 0.49 (43%) in r²SCAN+rVV10, 0.33 (29%) in optB88-vdW and 0.29 (25%) in RPBE. In rev-vdW-DF2, all of them were too strong. RPBE's error is mostly that of NH₃ and two alkanes, which it binds too weakly or not at all. In rev-vdW-DF2, 7 differences between them of over 0.2 eV (0.61 on average) were 25% off, and 100% had the right sign. So rev-vdW-DF2 missed our pass mark (0.2 eV and 25%, with differences under 50% off and 85% right in sign). Trends between faces are barely tested. No measured case had a halogen, a precursor or a large ligand, or was on Mo or a compound.", "In all 26 whole reactions that were checked against tabulated enthalpies (of metal halides, carbonyls and RuO₄), all four methods put the way from the gaseous precursor to the film too far uphill, by a mean 1.6 to 1.9 eV a molecule (47% to 57% of the mean size). Their spread doesn't show this error, and how it's shared among the steps is unknown.", "A random 75 early fragments were searched again, about three times as hard and from another seed. In rev-vdW-DF2 that found a state over 0.1 eV lower (3% of a mean formation energy) in 6 of them, by at most 0.8 eV. The larger ones among them had had about 50 to 65 starts on PET-MAD, where later ones have 112."], "first_starts_that_became_something_else_on_PET-MAD": {"Al(N(CH3)2)* + 2 Br*": 1, "Al(N(CH3)2)Br* + Br*": 1}, "adsorption_energy_eV": {"reaction": "Al(N(CH3)2)Br2(g) → Al(N(CH3)2)Br2*", "rev-vdW-DF2": -2.52, "r²SCAN+rVV10": -2.67, "optB88-vdW": -2.53, "RPBE": -1.35, "range": "1.32 eV, 58% of their mean size (0.15 eV without RPBE)", "signs": "agree"}, "formation_energy_eV": {"reaction": "Al(solid) + 2 HBr(g) + 2 CH4(g) + NH3(g) → Al(N(CH3)2)Br2* + 3.5 H2(g)", "rev-vdW-DF2": -3.04, "r²SCAN+rVV10": -3.05, "optB88-vdW": -3.35, "RPBE": -1.33, "range": "2.02 eV, 75% of their mean size (0.31 eV without RPBE)", "signs": "agree"}, "desorption": {"about": "Whole, by detailed balance with an ideal gas, assuming that every collision sticks with no barrier, on 15 sites a nm². It may react sooner. The adsorbate's atoms vibrate harmonically on a rigid slab, with imaginary modes and those under 50 cm⁻¹ raised to that, which understates the entropy of what is loosely bound.", "°C": [200, 300, 400], "rev-vdW-DF2_zero_point_change_on_adsorbing_eV": 0.02, "free_energy_of_adsorption_at_10_Pa_eV": {"rev-vdW-DF2": [-1.06, -0.77, -0.49], "r²SCAN+rVV10": [-1.22, -0.93, -0.64], "optB88-vdW": [-1.08, -0.79, -0.5], "RPBE": [0.11, 0.4, 0.69]}, "log10_rate_constant_per_s": {"rev-vdW-DF2": [-7.6, -3.1, 0.0], "r²SCAN+rVV10": [-9.3, -4.5, -1.2], "optB88-vdW": [-7.8, -3.3, -0.1], "RPBE": [4.9, 7.2, 8.8], "range": [14.2, 11.7, 10.0], "range_without_RPBE": [1.7, 1.4, 1.2]}}, "in_rev-vdW-DF2": {"bonded": "Al to 4 Al and 1 Ti; Br to 1 Al; N to 1 Al", "bonds_to_the_slab_Å": {"Al1–Al(s)": [2.77, 2.9, 2.95, 3.07], "Al1–Ti(s)": [2.77], "Br2–Al(s)": [2.55], "N8–Al(s)": [2.01]}, "own_bonds_Å": {"Al1–Br2": 2.57, "Al1–Br3": 2.37, "Al1–N8": 1.99, "C4–N8": 1.48, "N8–C9": 1.48}, "bader_charge_e": -1.14, "bader_charges_e": {"Al1": 1.35, "Br2": -0.81, "Br3": -0.78, "C4": 0.29, "N8": -1.51, "C9": 0.29}, "work_function_eV": {"clean": 4.29, "with_it": 4.48}, "d_band_centre_of_the_bonded_atoms_when_clean_eV": 1.13, "largest_move_of_a_slab_atom_Å": 0.22, "wavenumbers_cm-1": "22 44 51 68 99 108 120 154 186 197 228 255 280 302 336 348 452 490 882 1018 1074 1090 1135 1204 1385 1413 1415 1433 1435 1450 2892 2903 2956 2972 2995 3006", "poses_and_their_eV_above_it_on_the_structures_mesh": [["Al to 4 Al and 1 Ti; Br to 1 Al; N to 1 Al", 0.0], ["Al to 4 Al and 1 Ti; Br to 1 Al (×2)", 0.74]], "structure_Å": "Al1 0.00 0.00 1.55; Br2 1.98 1.17 2.69; Br3 -0.07 -1.89 2.98; C4 -1.19 2.41 2.82; H5 -0.82 2.21 3.84; H6 -0.41 2.95 2.27; H7 -2.09 3.05 2.89; N8 -1.53 1.14 2.14; C9 -2.58 0.46 2.92; H10 -2.22 0.23 3.94; H11 -3.48 1.11 2.99; H12 -2.88 -0.48 2.44; Ti(s) 0.10 -0.10 -1.22; Al(s) 2.15 -1.53 -0.01; Al(s) -1.95 -1.54 -0.04; Al(s) 2.18 1.31 0.15; Al(s) -2.01 1.34 0.20"}, "run_times": ["a search for a fragment's poses with the learned potential PET-MAD (96 atoms): 1,025 s on 16 vCPUs (Intel Xeon).", "relaxations with a learned potential, and not DFT (96 atoms): 25 s on one shared H100.", "rev-vdW-DF2 relaxation of a slab, 6 runs (84 to 96 atoms): 24 to 573 s each on 16 vCPUs (AMD EPYC, Intel Xeon).", "rev-vdW-DF2 single point on a slab, with a search for lower electronic states, 3 runs (84 to 96 atoms): 22 to 344 s each on 16 vCPUs (AMD EPYC).", "r²SCAN+rVV10 single point on a slab, with a search for lower electronic states, 2 runs (84 to 96 atoms): 122 to 152 s each on 16 vCPUs (AMD EPYC).", "optB88-vdW single point on a slab, with a search for lower electronic states, 2 runs (84 to 96 atoms): 37 to 53 s each on 16 vCPUs (AMD EPYC).", "RPBE single point on a slab, with a search for lower electronic states, 2 runs (84 to 96 atoms): 27 to 76 s each on 16 vCPUs (AMD EPYC).", "rev-vdW-DF2 force constants of an adsorbate by finite differences in the DFT code, 2 runs (96 atoms): 567 to 806 s each on 16 vCPUs (AMD EPYC)."]}